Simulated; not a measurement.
{"formula": "Rb2O2", "space_group": "Immm", "property": "electronic permittivity and Born charges", "method": {"name": "HSE06 perturbation theory, with the ions held, on the structure from r²SCAN", "program": "dft", "known_error": "In our tests of HSE06 on 19 crystals without moments, the electronic permittivity was typically 2% from the measured one, and at worst 35% too low."}, "notes": ["The indices and the reflectance, at normal incidence, hold well below the gap and above the vibrations, and the polarisability is by Clausius and Mossotti's relation. A single permittivity is a mean over directions, and the single index and the reflectance follow from the mean electronic permittivity. The principal indices are listed lowest first, and the birefringence is their spread.", "Tensors have x along a and y in the plane of a and b, and a Born tensor is that of the atom at its site's listed position, with a row for each direction of the field.", "The structure's stability wasn't tested in HSE06.", "The remaining notes are on the crystal's structure and ground state.", "The gap in r²SCAN is typically 20 to 30% too narrow, by our tests."], "values": {"electronic_permittivity": 2.44, "refractive_index": 1.56, "principal_refractive_indices": [1.536, 1.546, 1.601], "birefringence": 0.065, "reflectance_below_the_gap": 0.048, "electronic_polarisability_Å3_per_formula_unit": 6.84, "electronic_permittivity_tensor": [[2.39, 0, 0], [0, 2.56, 0], [0, 0, 2.36]], "born_charges_e": [{"site": "Rb", "mean": 1.19, "tensor": [[1.23, 0, 0], [0, 1.15, 0], [0, 0, 1.18]]}, {"site": "O", "mean": -1.19, "tensor": [[-1.23, 0, 0], [0, -1.15, 0], [0, 0, -1.18]]}]}, "structure": {"cell": {"a": 4.178, "b": 5.993, "c": 7.061}, "sites": [["Rb", "4i", 0, 0, 0.2561], ["O", "4g", 0, 0.3744, 0]], "relaxed_in": "r²SCAN", "starting_structure": "a calculated one from the Materials Project"}, "ground_state": {"method": "r²SCAN", "program": "dft", "energy_above_hull_meV_per_atom": 0, "magnetic_order": "none"}, "run_times": {"this_property": ["HSE06 single point (4 atoms, 45 k-points): 3 s on 16 vCPUs (AMD EPYC).", "HSE06 DFPT permittivity and Born charges with their ground state (4 atoms, 45 k-points, further k-points of its own for the field's response): 8 s on 16 vCPUs (AMD EPYC).", "Together these used 2.9 vCPU-minutes."]}}